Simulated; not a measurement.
{"formula": "In3AsP2", "space_group": "Cc", "property": "point defect", "of": {"defect": "C on P's site", "site": ["P", "4a", 0.3825, 0.417, 0.1282]}, "method": {"name": "HSE06 supercell at one k-point, with the atoms held where r²SCAN+rVV10 left them after a search in PBEsol, and corrected for its size", "program": "VASP 6.6.1, with our DFT code for the band gap and the permittivities, and pydefect 0.10.1 for the correction", "known_error": "Only two deep acceptors' levels were checked, which were 0.06 and 0.13 eV deeper than measured."}, "notes": ["Only the nearest neighbours are listed, so longer bonds may be left out.", "A shallow level's depth isn't the hybrid's own, since the model takes its mass and permittivity from the study in r²SCAN."], "caution": "Some of these results are doubtful; see the notes after them.", "values": {"host_band_gap_eV": 1.07, "stable_charges": [0, -1], "transition_levels": [{"charges": "0/-1", "above_valence_band_eV": 0.03, "below_conduction_band_eV": 1.04, "kind": "shallow acceptor"}]}, "structure": {"cell": {"a": 7.286, "b": 12.624, "c": 7.284, "beta": 109.45}, "sites": [["In", "4a", 0, 0.083, 0], ["In", "4a", 0.0097, 0.2459, 0.5008], ["In", "4a", 0.0118, 0.4124, 0.0086], ["As", "4a", 0.3821, 0.0842, 0.1275], ["P", "4a", 0.3819, 0.2517, 0.6285], ["P", "4a", 0.3825, 0.417, 0.1282]], "relaxed_in": "r²SCAN+rVV10", "starting_structure": "a calculated one from the Alexandria database"}, "ground_state": {"method": "r²SCAN+rVV10", "program": "our DFT code", "energy_above_hull_meV_per_atom": 2, "magnetic_order": "none"}, "notes_on_the_results": {"notes": ["Charges from +1 to −3 were calculated, in a supercell of 48 atoms whose images lie 11.1 Å apart. There, at one mean-value k-point, away from Γ, VASP relaxed 16 defect structures with PBEsol, and then, with r²SCAN+rVV10, the best at each charge that the defect held. A relaxation stops, often at its first step in the second functional, once it is predicted to gain under 4 meV more in the first or 8 meV in the second, and that gain is counted. One that runs out of steps may have up to 50 meV left. The size correction (after Kumagai and Oba) uses a static permittivity of 13.4. Of two sites it is on the one that is lowest at a charge of −1, by 0.01 eV in PBEsol. Its other charges were started only there, and on another site its levels may differ.", "VASP then ran HSE06 on two of the defect's structures and on the perfect cell, with the atoms held. Those are the states that were stable in r²SCAN or might become so, and the hybrid hasn't tested any other charge. The valence-band top is the perfect cell's highest level, moved by r²SCAN's step from its k-point to the true top, and the gap of 1.1 eV is HSE06's by our DFT code.", "As the Fermi level rises through the gap, the defect's charge goes from 0 to −1. (0/−1) is shallow: no deeper state of its hole was found, and a hydrogen-like model with a calculated band mass of 0.35 free-electron masses binds it by roughly 0.027 eV. No positive state was found to be stable in the gap.", "Counting from the valence-band top, the study from r²SCAN+rVV10's energies, in the same gap, has (0/−1) shallow, about 0.027 eV from the valence-band top by a hydrogen-like model.", "At a charge of −1, it has 4 In at 2.23 Å, where P had 4 In at 2.55 Å.", "In HSE06 some of the charge is in a band at a charge of 0, so that state is left out.", "These further numbers aren't settled. A state at a charge of 0 isn't counted, since some of the charge is in a band. If it is counted, then by HSE06's own states, at 0 and −1, (0/−1) lies 0.19 eV above the valence-band top. The energy of so spread a hole depends on the cell. At its one k-point, the perfect crystal's highest filled level lies 0.10 eV below the valence-band top, and the hole gains up to 0.10 eV by exchange with itself.", "The remaining notes are on the crystal's structure and ground state.", "At its size, the gap in r²SCAN+rVV10 is typically 20 to 40% too narrow, by our tests, and can be under half the real one."]}, "run_times": {"this_property": ["Our DFT code, r²SCAN single point, 2 runs (12 atoms): 7 s (36 k-points) and 27 s (5×5×5 k-mesh) on 4 vCPUs.", "Our DFT code, r²SCAN single point with band energies, 2 runs (12 atoms): 12 s (4×4×4 k-mesh, bands at 4 k-points) and 39 s (80 k-points, bands at 129 k-points) on 4 vCPUs.", "Our DFT code, r²SCAN single point with band energies (12 atoms, 80 k-points, bands at 5 k-points): 8 s on 16 vCPUs (Intel Xeon).", "Our DFT code, HSE06 single point (12 atoms, 60 k-points): 3.5 min on 16 vCPUs (Intel Xeon).", "Our DFT code, r²SCAN DFPT Γ-point phonons, permittivity and Born charges with their ground state (12 atoms, 5×5×5 k-mesh, further k-points of its own for the field's response): 2.0 min on 16 vCPUs (AMD EPYC).", "pydefect, finite-size charge corrections, 16 runs: 1 to 3 s each on 4 vCPUs, summing to 34 s.", "Its runs, timed or not, include those on the perfect crystal, and the semilocal search for the defect's structures."]}}